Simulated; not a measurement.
{"formula": "Cs3Sr2SnBr9", "space_group": "P-3m1", "property": "orbital make-up of the electronic states", "method": {"name": "r²SCAN+rVV10, with Löwdin's projections of the states", "program": "our DFT code", "known_error": "In our tests on 61 crystals, our DFT code and VASP agreed within 0.05 eV on a centre and 1 point on a share nine times in ten, but another choice of orbitals often changes a share by 10 to 60% of itself, and typically moves a centre by 0.1 eV, or by 0.3 for an early metal's d and 0.7 for a metal's p."}, "notes": ["Our DFT code projects the states on free atoms' orbitals, made orthogonal by Löwdin's method, and our own script averages over energy, so counts and shares are approximate.", "A shell's centre is the mean energy of the middle 80% of its filled states, over all its element's atoms, and its marks are the means around their 10% and 90% points. Its count includes its share of the bonds, so a formally empty shell has one too.", "Energies are from the valence-band top, and states are counted down to −17 eV. A shell may have gaps between its marks, so its centre is a mean and needn't be a level. Weight in a distant band can pull a mark far out, and the centre too.", "The shares of the highest filled and the lowest empty state are means over any states that are degenerate with them. Those within 0.3 eV can differ, since a flatter band nearby can outweigh that state.", "The rest of the states lies in shells that aren't named, such as most elements' outer s, or in no orbital, as between the atoms. Most metals' empty p shells aren't projected on, so their neighbours' counts and shares take in part of that weight.", "The empty d shell of Sr is projected on for the shares, and not for the counts.", "The empty d shell of Cs isn't projected on, so the other atoms' shares take in part of that weight.", "The d shell of Sr is wide enough to take in part of the neighbours' states, so its weight in the filled states can be too high.", "These states are calculated without spin–orbit coupling, which would split Br 4p, Cs 5p and Sn 5p.", "The remaining notes are on the crystal's structure and ground state.", "The gap of a halide in r²SCAN+rVV10 is typically 25 to 35% too narrow, by our tests.", "With spin–orbit coupling a gap in r²SCAN+rVV10 is usually too narrow, so it needn't be nearer the real one than the gap without."], "values": {"filled_shells": {"Cs 5p": {"electrons_per_atom": 6.0, "centre_eV": -7.87, "lower_mark_eV": -7.9, "upper_mark_eV": -7.8}, "Sn 5s": {"electrons_per_atom": 2.0, "centre_eV": -4.52, "lower_mark_eV": -7.4, "upper_mark_eV": 0.0}, "Sn 5p": {"electrons_per_atom": 1.4, "centre_eV": null, "lower_mark_eV": null, "upper_mark_eV": -2.9}, "Br 4p": {"electrons_per_atom": 5.7, "centre_eV": -1.99, "lower_mark_eV": -3.0, "upper_mark_eV": -1.3}}, "shares_within_0.3_eV_of_the_valence_band_top_percent": {"Br 4p": 61, "Sn 5s": 31, "Sr 4d": 4, "the rest": 5}, "shares_within_0.3_eV_of_the_conduction_band_bottom_percent": {"Sn 5p": 57, "Br 4p": 10, "Sr 4d": 6, "the rest": 27}, "shares_of_the_highest_filled_state_percent": {"Br 4p": 62, "Sn 5s": 30, "Sr 4d": 4, "the rest": 4}, "shares_of_the_lowest_empty_state_percent": {"Sn 5p": 56, "Br 4p": 8, "Sr 4d": 4, "the rest": 32}}, "structure": {"cell": {"a": 8.314, "c": 10.189}, "sites": [["Cs", "1a", 0, 0, 0], ["Cs", "2d", "1/3", "2/3", 0.338], ["Sr", "2d", "1/3", "2/3", 0.832], ["Sn", "1b", 0, 0, 0.5], ["Br", "3e", 0.5, 0, 0], ["Br", "6i", 0.1654, 0.8346, 0.6641]], "relaxed_in": "r²SCAN+rVV10", "starting_structure": "a calculated one from the Alexandria database"}, "ground_state": {"method": "r²SCAN+rVV10", "program": "our DFT code", "energy_above_hull_meV_per_atom": 45, "magnetic_order": "none"}, "notes_on_the_results": {"notes": ["Part of Sn 5p lies far down, among the s bands, which pull its lower mark down to −14.2 eV, and can pull its centre too, which comes out at −4.77 eV, so neither is given as a value.", "The highest energy at which Cs 5p holds most of the states is −7.80 eV, and the next band begins 1.35 eV above that."]}, "run_times": {"this_property": ["Our DFT code, r²SCAN+rVV10 single point with density of states, 2 runs (15 atoms, 48 k-points, 384-point k-mesh for the density of states): 34 to 42 s each on 16 vCPUs (Intel Xeon).", "Of these, the runs added for the analysis of the shells (methods run: r²SCAN+rVV10) used 11 vCPU-minutes.", "Of these, the runs added for the analysis of the band edges (methods run: r²SCAN+rVV10) used 9.1 vCPU-minutes.", "A calculation may also rest on runs that weren't added for it."]}}